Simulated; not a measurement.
{"formula": "CdNiF5", "space_group": "C2/c", "property": "effective masses", "method": {"name": "r²SCAN+U without spin–orbit coupling or phonons, as the bare bands' conductivity masses, averaged over each edge's carriers at 300 K", "program": "The DFT code and BoltzTraP2 26.3.1"}, "notes": ["A carrier's mass is the harmonic mean over directions.", "The distance to the next band is the least at one k-point, among the states within 0.1 eV of the edge.", "The moments are held in their order, which a real crystal may have lost at 300 K. Another order, even of nearly the same energy, can halve or double a heavy mass.", "Values are capped at 50 mₑ. A heavier mass is only rough, and the interpolation's noise can make it far too light.", "These masses can depend strongly on the U, and with the same U two codes differed by a quarter in one of our tests. Real carriers in such a crystal may hop as small polarons, which are left out.", "The remaining notes are on the crystal's structure and ground state.", "In our tests on five chlorides and bromides, the gap in r²SCAN with a U was up to 1.5 eV too narrow. We have tested no fluoride, whose gap may be several eV too narrow.", "r²SCAN+U can choose the wrong magnetic order, or give one to a crystal that really has none."], "caution": "Some of these results are doubtful; see the notes after them.", "structure": {"cell": {"a": 8.814, "b": 6.155, "c": 7.639, "beta": 116.45}, "sites": [["Cd", "4e", 0, 0.4513, 0.25], ["Ni", "4a", 0, 0, 0], ["F", "4e", 0, 0.0837, 0.25], ["F", "8f", 0.0243, 0.2947, 0.9748], ["F", "8f", 0.2245, 0.0344, 0.6228]], "relaxed_in": "r²SCAN+U (U = 2.4 eV on Ni)", "starting_structure": "a guess, made by putting other elements into another crystal's structure, and relaxing or resizing it with learned potentials"}, "values": {"electron_mass_mₑ": 1.6, "electron_masses_by_direction_mₑ": {"along b": 1.1, "along [101]": 1.4, "at 10° from [10−1]": 4.1}, "electron_density_of_states_mass_mₑ": 1.7, "effective_density_of_conduction_states_at_300_K_per_cm3": 5.4e+19, "distance_to_the_next_conduction_band_of_its_spin_eV": 0.36, "hole_mass_mₑ": 3.7, "hole_masses_by_direction_mₑ": {"along c": 2.0, "along b": 3.5, "normal to the bc plane": "over 50"}, "hole_density_of_states_mass_mₑ": 7.4, "effective_density_of_valence_states_at_300_K_per_cm3": 5e+20, "distance_to_the_next_valence_band_of_its_spin_eV": 0.0}, "ground_state": {"method": "r²SCAN+U", "program": "dft", "energy_above_hull_meV_per_atom": 13, "magnetic_order": "antiferromagnetic"}, "notes_on_the_results": {"notes": ["Holes: 2.00 mₑ along c, 3.45 along b and 52 normal to the bc plane, with a harmonic mean of 3.71. Their density-of-states mass, with all bands and valleys, is 7.35 mₑ. At the edge's own wavevector, the next band of its spin lies 0.03 eV lower. Among the states within 0.1 eV of the edge, that vertical distance falls to zero.", "The gap of these bands, 1.25 eV, is well under HSE06's, 2.99, but HSE06 can overstate the gaps of such compounds, so either may be the nearer.", "The magnetic cell is twice as large as the crystal's primitive cell. That folds the bands, so the next band can be the same one, brought from another wavevector."], "on_the_method": {"known_error": "We have no test on magnets or on bands as narrow as its holes', whose masses depend strongly on the functional and the U, and whose real carriers often hop as small polarons."}}, "run_times": {"this_property": ["r²SCAN+U single point with band energies, 8 runs (28 atoms, 120 k-points, spin-polarised): from 14 s (bands at 1 k-point) to 3.0 min (bands at 160 k-points) on 16 vCPUs, summing to 13 min.", "BoltzTraP2, band interpolation and Boltzmann transport (28 atoms, 12 bands, 552 irreducible k-points): 11 s on 4 vCPUs (AMD EPYC).", "Together these used 3.4 vCPU-hours."]}}